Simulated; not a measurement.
{"formula": "Bi6VO12", "space_group": "R-3", "property": "plasma frequency and Fermi velocity", "method": {"name": "r²SCAN", "program": "The DFT code and BoltzTraP2 26.3.1", "known_error": "In our tests on 28 metals, its plasma frequencies missed the measured ones by 13% in the median and were mostly too high, most of all in the magnets Fe and FeSn, at 1.7 and 2.6 times the measured."}, "notes": ["BoltzTraP2 interpolated the bands from 376 irreducible k-points. The sums over the Fermi surface are at 300 K, without spin–orbit coupling. The plasma frequency is Drude's, unscreened. All electrons are taken to have one mean free path λ, which isn't calculated. Correlations that make electrons heavier are left out."], "caution": "The crystal's structure or ground state is in some doubt; see the notes after the results.", "structure": {"cell": {"a": 10.185, "c": 9.321}, "sites": [["Bi", "18f", 0.0494, 0.2452, 0.6642], ["V", "3a", 0, 0, 0], ["O", "18f", 0.0419, 0.1713, 0.8865], ["O", "18f", 0.0408, 0.2048, 0.3869]], "relaxed_in": "r²SCAN", "starting_structure": "a calculated one from the Alexandria database"}, "values": {"plasma_frequency_eV": 1.59, "rms_fermi_velocity_1e5_m_per_s": 1.76, "resistivity_times_mean_free_path_1e-16_ohm_m2": 39.6, "lowest_plasma_frequency_eV": 0.93, "highest_plasma_frequency_eV": 1.83, "resistivity_times_mean_free_path_along_best_axis_1e-16_ohm_m2": 31.1, "resistivity_times_mean_free_path_along_worst_axis_1e-16_ohm_m2": 86.5}, "ground_state": {"method": "r²SCAN", "program": "dft", "energy_above_hull_meV_per_atom": 103, "magnetic_order": "none"}, "notes_on_the_results": {"notes": ["The plasma frequency is 1.83 eV in the ab plane and 0.93 along c, with a root mean square of 1.59.", "The resistivity times λ is 31.1 × 10⁻¹⁶ Ω m² in the ab plane and 86.5 along c, with a harmonic mean of 39.6.", "The remaining notes are on the crystal's structure and ground state.", "By learned potentials' estimate, a mixture with Bi₃VO₇ (from OQMD, space group P-1), which is large and not calculated here, lies about 6 meV per atom below the lowest calculated mixture of competing phases. That is too little for an estimate to count, so the energy above the hull may be too low. The estimate rests on a structure that a learned potential relaxed, and DFT didn't.", "The ground state's Fermi level lies about 0.3 eV below a gap of about 1.5 eV, with 1 hole between them for every 19 atoms."]}, "run_times": {"this_property": ["r²SCAN single point with band energies, 5 runs (19 atoms, 160 k-points): from 11 s (bands at 50 k-points) to 31 s (bands at 376 k-points) on 16 vCPUs (AMD EPYC), summing to 1.7 min.", "BoltzTraP2, band interpolation and Boltzmann transport, 3 runs (19 atoms, 4 bands): from 3 s (50 irreducible k-points) to 3 s (376 irreducible k-points) on 4 vCPUs (Intel Xeon), summing to 9 s.", "Together these used 28 vCPU-minutes."]}}